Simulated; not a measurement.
{"material": "amorphous SiO₂/largely crystalline HfO₂ with an oxide layer of 75% Ti and 25% Tb", "family": "dipole layers between amorphous silica and largely crystalline hafnia", "design": {"dopant": "Tb", "codopant": "Ti", "share": 75}, "added_cations_1e14_per_cm2": {"Tb": 1.81, "Ti": 5.44}, "method": "Learned potentials made this structure. NEP89 quenched the two films, and PET-MAD relaxed them, and then, with every mass set to 25 u, melted the middle of the stack at 5000 K, held it at 3200 K for 4.5 ps, cooled it to 1400 K in 9 ps and then to 100 K, and relaxed it. r²SCAN in our DFT code at 500 eV (PAW, Γ point, dipole correction) then relaxed it for up to 12 steps, towards 0.12 eV/Å. Atoms tagged 0 stayed where the potentials put them, and those tagged 2 moved as one body. The undoped stacks' and crystalline oxides' values were calculated beforehand in our DFT code, with the same PAW files. A threshold shift is the vacuum step of a blank, which is the same stack with a layer of HfO₂, less this stack's. The learned potential is poor for open 4f shells, so it melted Y in place of Tb, and only the DFT relaxation tells the two apart. There Tb is trivalent, with its 4f electrons held in the core, so their levels are left out of the gap.", "check_against_measurements": "This method missed its check: for six elements, differences between mean shifts were 0.32 V off, where 0.25 was allowed and predicting no change gives 0.44. That supports a large change's direction, and not its size. The other quantities are unchecked. No measured shift was compared for Tb. Measured with Ti alone, in other stacks: about +0.25 V for 1 nm of its oxide (Maeng et al., Applied Physics Letters 96, 082905, 2010).", "limits": "There is no silicon channel, gate metal or fixed charge, and the layer was put at the interface by hand. The potentials have no explicit long-range electrostatics. PET-MAD's energies favour large dipoles more than r²SCAN's do, so it probably exaggerates differences between layers. The slab's free faces can set its gap. The melt's height is fixed by an assumed volume for each oxide, which the added thickness mostly repeats.", "note": "This is one small glass. Its step scatters from glass to glass by 0.6 to 1.2 V, depending on the layer, so only the mean of many is a prediction. A state's shares are as our DFT code divides it among the atoms, and another division would give other shares.", "caution": "Some of these results are doubtful; see the notes after them.", "zero_of_the_shifts": "The blank only adds HfO₂ to HfO₂, which should shift nothing, yet its vacuum step lies 0.26 ± 0.05 V from that of the stack with no layer, for an unknown cause. So the zero of these shifts is unsure by about that much, and those from the blank were mostly more negative than the measured ones. This layer's mean shift is negative from the blank and positive from the stack with no layer, so the calculation doesn't show which way it moves a threshold.", "threshold_shift_of_all_cells_V": {"mean": -0.127, "standard_error": 0.06, "cells": 128, "mean_from_the_stack_with_no_layer": 0.138}, "r2SCAN": {"vacuum_step_hafnia_less_silica_eV": -1.184, "slab_gap_eV": 3.276, "highest_filled_state_shares": {"Si": 0.0, "O": 0.95, "Hf": 0.04, "Ti": 0.0, "Tb": 0.0}, "lowest_empty_state_shares": {"Si": 0.0, "O": 0.22, "Hf": 0.06, "Ti": 0.72, "Tb": 0.0}, "threshold_shift_V": -0.344, "largest_force_left_eV_per_angstrom": 0.063, "dopants": {"Tb": {"effective_coordination_number": 5.66, "oxygen_bond_angstrom": 2.339, "share_of_its_oxygens_on_Si": 0.77, "share_of_its_oxygens_on_Hf": 0.54}, "Ti": {"effective_coordination_number": 4.42, "oxygen_bond_angstrom": 1.881, "share_of_its_oxygens_on_Si": 0.39, "share_of_its_oxygens_on_Hf": 0.52}}, "Si_O_Si_bridges": 39, "oxygens_on_one_Si": 18, "O_O_bonds": 0}, "structure_from_the_learned_potentials": {"cell_angstrom": [10.5, 10.5, 29.0], "elements": "Si O O O O O O O O O Si O Si O O Si Si Si O O O O Si O O O O O Si O O Si O O O Si Si O O O O O O O O Si O Si O O Si Si Si O Si Si Si Si O O Si O O Si O O O Si O O Si O O O Hf Hf Hf O O Hf Hf O O O O Hf O O O Hf O O Hf O O O Hf O O Hf Hf Hf O Hf O O O O Hf O Hf O O O Hf Hf O O O O Hf O Hf O Hf O O O O Hf O O O O O O O Hf O O O O Hf Hf O O Ti O O O O Ti Ti O O O O Tb Ti Ti O O O O O Tb Ti", "tags": "10111111100010110000100100100100111111000100100010111111100011001100011121121111111122221112121212122121122122222111212221212212122211211121122211111111111111111111111", "positions_angstrom": [[7.466, 5.3, 13.884], [1.604, 3.578, 8.628], [8.854, 1.493, 9.926], [4.591, 3.706, 12.115], [2.191, 4.952, 10.715], [8.047, 9.558, 9.731], [7.3, 0.395, 11.795], [10.207, 4.876, 10.002], [5.527, 9.147, 10.581], [5.848, 6.997, 8.991], [1.526, 3.075, 7.095], [8.261, 9.441, 5.363], [8.287, 1.67, 11.478], [1.726, 1.472, 7.029], [1.736, 8.913, 12.4], [0.249, 8.76, 11.713], [8.939, 3.014, 6.01], [4.393, 4.19, 7.037], [9.164, 0.213, 7.487], [5.529, 4.785, 5.978], [3.95, 9.277, 13.179], [5.599, 0.946, 6.192], [9.341, 0.075, 5.869], [0.572, 9.404, 10.258], [7.541, 5.536, 7.548], [2.897, 3.779, 6.431], [5.302, 2.026, 15.716], [0.413, 10.182, 5.607], [8.28, 0.438, 8.807], [4.387, 6.243, 10.973], [4.138, 5.215, 8.27], [7.196, 8.347, 5.996], [0.848, 2.681, 10.994], [7.283, 8.281, 12.197], [3.421, 0.037, 10.813], [1.144, 3.293, 15.933], [1.458, 8.549, 9.167], [3.132, 6.52, 13.241], [1.435, 9.415, 7.847], [3.192, 10.084, 5.959], [8.231, 4.339, 5.306], [9.465, 1.837, 12.565], [5.116, 2.912, 7.732], [6.744, 0.899, 8.522], [8.505, 6.776, 9.643], [7.1, 5.345, 5.988], [7.702, 2.66, 7.033], [7.386, 6.855, 8.492], [3.044, 8.372, 9.559], [7.171, 6.848, 5.308], [1.071, 3.982, 10.08], [4.987, 5.728, 9.563], [2.881, 10.166, 12.322], [7.237, 2.904, 11.6], [4.175, 9.563, 9.715], [10.05, 6.474, 10.007], [7.119, 9.459, 11.077], [1.708, 10.411, 6.591], [7.702, 8.119, 7.525], [9.097, 1.572, 5.218], [1.542, 0.339, 16.37], [3.223, 7.38, 15.65], [4.488, 10.1, 8.188], [6.295, 1.896, 7.33], [0.66, 7.144, 8.993], [2.214, 9.624, 15.521], [5.653, 8.899, 6.014], [4.717, 10.113, 6.579], [10.487, 3.394, 6.521], [8.965, 5.808, 13.62], [6.074, 3.997, 11.534], [6.01, 4.526, 10.0], [4.763, 5.991, 23.782], [7.18, 7.959, 18.319], [3.287, 5.665, 17.004], [6.202, 9.494, 22.255], [7.436, 4.217, 19.246], [2.106, 7.287, 17.722], [1.964, 1.877, 16.113], [8.98, 9.491, 17.334], [5.891, 3.799, 16.427], [9.663, 9.296, 12.739], [0.108, 2.891, 14.723], [7.361, 2.924, 17.549], [2.321, 5.993, 23.731], [0.951, 2.493, 22.25], [10.014, 9.492, 23.782], [5.087, 0.744, 21.964], [3.679, 2.159, 19.815], [3.683, 4.14, 19.812], [1.271, 9.52, 20.185], [10.336, 7.743, 21.967], [1.988, 7.651, 19.671], [5.088, 7.742, 21.968], [0.047, 3.482, 17.193], [10.337, 4.244, 21.966], [8.974, 7.774, 13.92], [2.321, 2.493, 23.723], [6.466, 6.077, 20.118], [8.867, 4.241, 23.359], [6.204, 2.492, 22.26], [6.922, 0.79, 19.626], [10.014, 5.992, 23.782], [5.247, 7.707, 19.525], [0.91, 5.98, 20.174], [5.087, 4.241, 21.968], [2.363, 0.74, 21.768], [6.8, 6.758, 14.423], [0.952, 5.994, 22.256], [2.321, 9.496, 23.728], [3.615, 4.24, 23.356], [7.572, 2.495, 23.738], [7.615, 4.238, 21.775], [2.285, 10.487, 17.784], [0.203, 4.182, 19.222], [6.49, 6.991, 16.495], [7.615, 0.748, 21.775], [9.046, 3.181, 19.54], [7.614, 7.742, 21.774], [4.762, 9.492, 23.779], [3.615, 0.741, 23.354], [8.538, 0.284, 18.734], [6.201, 5.991, 22.258], [1.023, 2.414, 20.048], [3.616, 7.741, 23.357], [7.572, 9.496, 23.728], [6.202, 9.454, 20.216], [2.365, 4.244, 21.769], [4.754, 4.304, 18.111], [8.866, 7.742, 23.358], [10.015, 2.491, 23.779], [10.336, 0.742, 21.964], [6.593, 5.228, 12.508], [8.992, 5.681, 19.357], [4.762, 2.49, 23.782], [6.35, 2.679, 20.16], [9.681, 8.241, 18.838], [2.239, 0.854, 19.682], [7.572, 5.994, 23.73], [2.224, 4.454, 18.539], [4.782, 7.212, 17.615], [2.364, 7.742, 21.773], [0.952, 9.493, 22.254], [8.868, 0.742, 23.358], [7.374, 4.006, 14.873], [10.354, 7.184, 11.455], [3.385, 8.755, 17.03], [10.411, 0.203, 16.501], [2.04, 0.923, 12.906], [2.16, 4.521, 15.838], [7.7, 0.332, 16.16], [8.386, 7.332, 19.672], [3.113, 4.876, 12.261], [8.379, 8.148, 15.852], [1.934, 3.799, 13.085], [3.721, 6.334, 19.934], [4.992, 9.332, 16.23], [5.201, 7.481, 12.586], [2.228, 7.914, 14.195], [0.825, 2.342, 12.784], [7.151, 5.405, 17.348], [4.989, 5.47, 15.784], [0.489, 7.585, 14.403], [5.617, 0.662, 18.16], [3.646, 8.902, 19.094], [8.841, 2.308, 16.032], [5.864, 0.471, 16.43]]}, "structure_after_r2SCAN": {"cell_angstrom": [10.5, 10.5, 29.0], "elements": "Si O O O O O O O O O Si O Si O O Si Si Si O O O O Si O O O O O Si O O Si O O O Si Si O O O O O O O O Si O Si O O Si Si Si O Si Si Si Si O O Si O O Si O O O Si O O Si O O O Hf Hf Hf O O Hf Hf O O O O Hf O O O Hf O O Hf O O O Hf O O Hf Hf Hf O Hf O O O O Hf O Hf O O O Hf Hf O O O O Hf O Hf O Hf O O O O Hf O O O O O O O Hf O O O O Hf Hf O O Ti O O O O Ti Ti O O O O Tb Ti Ti O O O O O Tb Ti", "tags": "10111111100010110000100100100100111111000100100010111111100011001100011121121111111122221112121212122121122122222111212221212212122211211121122211111111111111111111111", "positions_angstrom": [[7.608, 5.302, 13.702], [1.604, 3.578, 8.628], [8.873, 1.481, 9.923], [4.628, 3.675, 12.02], [2.209, 4.97, 10.669], [8.059, 9.556, 9.708], [7.295, 0.402, 11.775], [10.215, 4.921, 10.022], [5.541, 9.148, 10.566], [5.848, 6.997, 8.991], [1.526, 3.075, 7.095], [8.261, 9.441, 5.363], [8.31, 1.661, 11.473], [1.726, 1.472, 7.029], [1.776, 8.946, 12.314], [0.271, 8.862, 11.66], [8.939, 3.014, 6.01], [4.393, 4.19, 7.037], [9.164, 0.213, 7.487], [5.529, 4.785, 5.978], [3.997, 9.288, 13.076], [5.599, 0.946, 6.192], [9.341, 0.075, 5.869], [0.589, 9.478, 10.206], [7.541, 5.536, 7.548], [2.897, 3.779, 6.431], [5.432, 2.149, 15.472], [0.413, 10.182, 5.607], [8.28, 0.438, 8.807], [4.423, 6.22, 10.953], [4.138, 5.215, 8.27], [7.196, 8.347, 5.996], [0.818, 2.702, 10.956], [7.347, 8.285, 12.13], [3.444, 0.091, 10.756], [1.294, 3.424, 15.739], [1.475, 8.566, 9.166], [3.119, 6.524, 13.131], [1.435, 9.415, 7.847], [3.192, 10.084, 5.959], [8.231, 4.339, 5.306], [9.466, 1.836, 12.582], [5.116, 2.912, 7.732], [6.744, 0.899, 8.522], [8.497, 6.79, 9.647], [7.1, 5.345, 5.988], [7.702, 2.66, 7.033], [7.386, 6.855, 8.492], [3.054, 8.377, 9.573], [7.171, 6.848, 5.308], [1.066, 4.012, 10.067], [5.009, 5.714, 9.542], [2.923, 10.196, 12.263], [7.278, 2.906, 11.56], [4.188, 9.569, 9.706], [10.046, 6.516, 10.014], [7.129, 9.474, 11.043], [1.708, 10.411, 6.591], [7.702, 8.119, 7.525], [9.097, 1.572, 5.218], [1.672, 0.452, 16.146], [3.417, 7.491, 15.434], [4.488, 10.1, 8.188], [6.295, 1.896, 7.33], [0.663, 7.169, 9.006], [2.302, 9.697, 15.32], [5.653, 8.899, 6.014], [4.717, 10.113, 6.579], [10.487, 3.394, 6.521], [9.089, 5.797, 13.372], [6.108, 3.981, 11.46], [6.047, 4.513, 9.929], [5.011, 6.173, 23.543], [7.386, 8.12, 18.082], [3.466, 5.796, 16.789], [6.45, 9.676, 22.017], [7.652, 4.383, 19.018], [2.302, 7.434, 17.505], [2.101, 1.989, 15.867], [9.092, 9.609, 17.088], [6.034, 3.888, 16.235], [9.706, 9.418, 12.687], [0.212, 3.034, 14.563], [7.501, 3.032, 17.373], [2.57, 6.175, 23.492], [1.2, 2.675, 22.011], [10.262, 9.675, 23.543], [5.335, 0.926, 21.725], [3.9, 2.322, 19.585], [3.888, 4.301, 19.606], [1.497, 9.698, 19.95], [10.584, 7.925, 21.729], [2.212, 7.822, 19.449], [5.336, 7.924, 21.73], [0.23, 3.602, 17.011], [10.586, 4.426, 21.727], [9.039, 7.78, 13.724], [2.57, 2.676, 23.485], [6.699, 6.252, 19.88], [9.116, 4.424, 23.12], [6.453, 2.675, 22.022], [7.08, 0.979, 19.353], [10.262, 6.174, 23.543], [5.455, 7.882, 19.283], [1.124, 6.17, 19.944], [5.336, 4.424, 21.729], [2.611, 0.923, 21.53], [6.986, 6.773, 14.253], [1.201, 6.176, 22.017], [2.57, 9.679, 23.49], [3.863, 4.423, 23.117], [7.821, 2.678, 23.499], [7.864, 4.42, 21.536], [2.456, 10.623, 17.544], [0.411, 4.346, 19.0], [6.675, 7.092, 16.294], [7.863, 0.93, 21.536], [9.254, 3.349, 19.315], [7.862, 7.925, 21.535], [5.011, 9.674, 23.541], [3.864, 0.923, 23.115], [8.676, 0.455, 18.437], [6.45, 6.174, 22.019], [1.248, 2.584, 19.82], [3.865, 7.923, 23.118], [7.82, 9.678, 23.49], [6.424, 9.632, 19.974], [2.613, 4.426, 21.531], [4.926, 4.454, 17.889], [9.115, 7.924, 23.119], [10.264, 2.674, 23.54], [10.584, 0.924, 21.725], [6.62, 5.233, 12.41], [9.221, 5.858, 19.077], [5.011, 2.672, 23.544], [6.547, 2.866, 19.928], [9.87, 8.426, 18.599], [2.46, 1.024, 19.442], [7.821, 6.176, 23.492], [2.423, 4.618, 18.333], [4.974, 7.342, 17.39], [2.613, 7.924, 21.535], [1.2, 9.675, 22.015], [9.116, 0.924, 23.12], [7.54, 4.031, 14.71], [10.334, 7.287, 11.44], [3.539, 8.889, 16.793], [10.543, 0.324, 16.273], [2.065, 0.93, 12.865], [2.308, 4.656, 15.638], [7.813, 0.412, 15.897], [8.6, 7.49, 19.429], [3.166, 4.869, 12.191], [8.479, 8.235, 15.641], [2.04, 3.75, 12.993], [3.94, 6.502, 19.709], [5.121, 9.46, 15.964], [5.255, 7.462, 12.57], [2.271, 7.934, 14.053], [0.854, 2.346, 12.737], [7.334, 5.513, 17.13], [5.156, 5.562, 15.549], [0.542, 7.605, 14.289], [5.778, 0.772, 17.902], [3.859, 9.07, 18.849], [8.97, 2.376, 15.836], [5.99, 0.584, 16.162]]}, "notes_on_the_results": {"known_limit": "Where our DFT code holds a lanthanide's 4f shell in the core, it uses pslibrary's PAW files with an added f projector. That projector was set by agreement with VASP, so a repeat in VASP isn't wholly independent. "}, "run_times": ["melt and quench of 2 cells with the learned potential PET-MAD, 64 runs (167 atoms): 2,082 to 5,155 s each on 4 vCPUs (AMD EPYC, Intel Xeon).", "r²SCAN relaxation in our DFT code, 128 runs (167 atoms): 120 to 1,335 s each on 16 vCPUs (AMD EPYC, Intel Xeon).", "HSE06 single point in our DFT code, 4 runs (167 atoms): 457 to 1,070 s each on 16 vCPUs (AMD EPYC, Intel Xeon)."]}